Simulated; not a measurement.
{"formula": "Co2ZrAl", "space_group": "Fm-3m", "property": "magnetic moments under pressure", "method": {"name": "r²SCAN, from cells of slightly less and more volume with the shape and atoms relaxed, at 0 K", "program": "dft", "known_error": "In our tests of r²SCAN on three strongly magnetic metals, the net moment's fall with pressure was within 12% of the measured one in two of them, but three times too small in YFe₂, and in 29 crystals whose d ln m/d ln V was 1 or more, another meta-GGA found no magnetic order in half, and typically differed by a factor of two in the rest."}, "notes": ["The remaining notes are on the crystal's structure and ground state.", "r²SCAN can give a metal moments that are too large, or that the real one lacks, and can choose the wrong order."], "caution": "The crystal's structure or ground state is in some doubt; see the notes after the results.", "structure": {"cell": {"a": 6.08}, "sites": [["Co", "8c", 0.25, 0.25, 0.25], ["Zr", "4a", 0, 0, 0], ["Al", "4b", 0.5, 0.5, 0.5]], "relaxed_in": "r²SCAN", "starting_structure": "a calculated one from the Materials Project"}, "values": {"log_moment_slope_with_log_volume": 1.74, "hydrostatic_bulk_modulus_GPa": 150}, "ground_state": {"method": "r²SCAN", "program": "dft", "energy_above_hull_meV_per_atom": 0, "magnetic_order": "antiferromagnetic"}, "notes_on_the_results": {"notes": ["With 2% less and more volume (steps of 0.02 in ln V), and the shape and atoms relaxed, in the same magnetic order, the pressure changes by +3.12 and −2.86 GPa, which is a bulk modulus of 150 GPa.", "The integral of the spin density's size, which is 0.72 μB per atom, changes by −3.51% when squeezed and by +3.46% when stretched, so d ln m/d ln V is 1.74.", "The remaining notes are on the crystal's structure and ground state.", "In its magnetic order, a distortion strains the crystal by up to 2.1%, which is averaged out in the structure that is given."]}, "run_times": {"this_property": ["r²SCAN relaxation in a fixed cell, 5 runs (8 atoms, 768 k-points, spin-polarised, 1 step): 29 to 38 s each on 16 vCPUs (AMD EPYC), summing to 2.8 min."]}}